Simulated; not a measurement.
{"material": "amorphous Hf₀.₉Al₀.₁O₁.₁₉N₀.₅₁ on monolayer MoS₂", "family": "amorphous insulators on monolayer channels", "design": {"channel": "MoS2", "host": "Hf", "guest": "Al", "share": 0.1, "nitrogen": 0.3}, "what": "one periodic stack of partly crystallised Hf₀.₉Al₀.₁O₁.₁₉N₀.₅₁ and monolayer MoS₂, with two interfaces", "formula": "Al4Hf37Mo12H8N22O51S24", "method": "A stack is periodic, with one perfect trigonal prismatic sheet of 12 formula units between the two faces of a film of the insulator. The film was melted and quenched alone by the learned potential PET-MAD, with every mass set to 25 u, and four hydrogens on each face, which extra anions balance (two H₂O in an oxide). Restraints kept it within 21 Å, the anions apart, and each hydrogen on an anion near its face. That potential, with D3's dispersion, laid the sheet on the film and set the stack's height. Then r²SCAN+rVV10 relaxed its atoms for up to about eight steps at Γ, and r²SCAN at one other k-point lined up the sheet and the film's middle by the potentials at their atoms. The insulator's edges are medians over 6 cells of the glass alone, which PET-MAD quenched and r²SCAN relaxed. They are from PBE0 with 1/ε∞ of exact exchange, in one snapshot of PET-MAD's zero-point and 300 K vibrations. The sheet is cut from the 2H crystal, as r²SCAN+rVV10 relaxes that. Its edges are the free sheet's in HSE06, each moved as spin–orbit coupling moves r²SCAN's. The code is our DFT code, but for the crystal, the spin–orbit shifts and the glass's ε∞, which are VASP's.", "check_against_measurements": {"summary": "This method failed its check, against 20 barriers for holes by photoemission on MoS₂ and WS₂ of one or more layers. A change of insulator was 1.31 eV off (root mean square), where 0.5 was allowed and predicting no change gives 1.28. The values were 1.0 eV off, and the worst, one each of TiO₂ and ZnO, 2.5 eV. Three changes of channel on silica were 0.95 eV off, against 0.57. Six conduction edges by internal photoemission were from 0.4 eV too low to 1.4 eV too high. These figures are from before hydrogen was tethered to the anions in the melt. The channel's gap, which the barrier for electrons subtracts, is unchecked, as are the density, the permittivity and the bonds.", "properties": {}}, "caveats": ["The barriers rest on the dipoles of the film's faces, which the potential and the assumed amount of hydrogen set, and the standard errors leave that out. The potential feels no long-range field, and nothing keeps a film unpolarised. So a stack's barriers are for the film's middle, between faces whose own can differ by 2 eV. An insulator that is grown on a sheet may meet it quite differently, and its screening of the sheet's gap isn't included.", "A stack has a gap if r²SCAN gives it over 0.3 eV at its one k-point. The others are averaged in, and the mean is unsound if they are the majority.", "By our own rule, a cell is partly crystallised if its cations' strongest Bragg peak is over half a perfect crystal's. Glassy ones have 0.15 to 0.4 of it, and some lie between.", "The hybrid's gaps of these glasses can miss those of real films by about 2 eV either way. Silica's is 9.9 eV against a measured 8.9 (Afanas'ev and Stesmans, 2000).", "The quick quench leaves defects in some films, such as molecules of water, or silicon with under four anions."], "against_photoemission": "This very pair wasn't compared. In the check's HfO₂ on multilayer MoS₂, the barrier for holes is 0.19 eV above the median of 2 series of measurements (whose values span 0.2 eV). Nitrogen moves the valence edge, and this design may miss by another amount.", "this_stack": {"electron_barrier_ev": 2.138, "hole_barrier_ev": 0.153, "r2scan_gap_at_one_k_point_ev": 0.957}, "mean_of_all_stacks": {"electron_barrier_ev": 1.854, "hole_barrier_ev": 0.437, "percent_with_a_gap": 100.0}, "partly_crystallised": true, "strongest_bragg_peak_of_the_cations": 0.508, "closest_pair_across_without_hydrogen": {"atoms": "S–O", "angstrom": 2.88}, "hydrogens_on_no_anion": 0, "oxygens_with_two_or_more_hydrogens": 0, "quench_ps": 14.1, "structure_from_learned_potential": {"lattice_angstrom": [[11.0, 0.0, 0.0], [-5.5, 9.526, 0.0], [0.0, 0.0, 23.324]], "sites_fractional": [["Mo", 0.1503, 0.6569, 0.0641], ["S", 0.8151, 0.3237, 0.997], ["S", 0.817, 0.3236, 0.1306], ["Mo", 0.3171, 0.9899, 0.0641], ["S", 0.9834, 0.6567, 0.9978], ["S", 0.9839, 0.6568, 0.1311], ["Mo", 0.1526, 0.157, 0.0631], ["S", 0.8141, 0.8226, 0.9995], ["S", 0.8174, 0.8245, 0.1317], ["Mo", 0.3167, 0.4888, 0.0642], ["S", 0.9831, 0.1554, 0.9967], ["S", 0.9858, 0.1575, 0.1282], ["Mo", 0.4828, 0.8233, 0.0652], ["S", 0.1512, 0.4909, 0.9969], ["S", 0.1478, 0.4873, 0.1292], ["Mo", 0.4837, 0.3234, 0.0643], ["S", 0.1503, 0.9891, 0.997], ["S", 0.1514, 0.9914, 0.1306], ["Mo", 0.6493, 0.6559, 0.0657], ["S", 0.3187, 0.3242, 0.9969], ["S", 0.317, 0.3226, 0.1307], ["Mo", 0.8152, 0.9896, 0.0644], ["S", 0.4837, 0.6572, 0.9995], ["S", 0.482, 0.6561, 0.1318], ["Mo", 0.6496, 0.1566, 0.0643], ["S", 0.3174, 0.8232, 0.9977], ["S", 0.3161, 0.8237, 0.1312], ["Mo", 0.8168, 0.4903, 0.0645], ["S", 0.4837, 0.1569, 0.9976], ["S", 0.4834, 0.1568, 0.1309], ["Mo", 0.984, 0.8235, 0.0646], ["S", 0.6506, 0.4914, 0.9982], ["S", 0.6501, 0.4891, 0.1315], ["Mo", 0.9825, 0.3233, 0.0626], ["S", 0.6488, 0.9893, 0.9978], ["S", 0.6502, 0.991, 0.1315], ["O", 0.9466, 0.2083, 0.3554], ["Hf", 0.4967, 0.0801, 0.3427], ["O", 0.1577, 0.2328, 0.6195], ["Hf", 0.0682, 0.3703, 0.2989], ["O", 0.0808, 0.1901, 0.7231], ["O", 0.947, 0.2659, 0.7971], ["O", 0.9181, 0.2018, 0.5767], ["O", 0.5805, 0.031, 0.278], ["O", 0.0269, 0.5682, 0.5708], ["N", 0.5739, 0.1991, 0.6558], ["O", 0.2773, 0.0928, 0.6677], ["Hf", 0.5568, 0.3091, 0.5896], ["Hf", 0.6878, 0.5462, 0.7159], ["N", 0.9884, 0.9145, 0.5348], ["N", 0.1697, 0.1902, 0.5086], ["O", 0.8599, 0.0639, 0.4698], ["Hf", 0.2413, 0.6919, 0.5899], ["O", 0.0614, 0.0874, 0.8549], ["Hf", 0.0173, 0.0207, 0.4613], ["N", 0.5276, 0.9794, 0.7161], ["N", 0.2712, 0.7556, 0.5085], ["Hf", 0.9532, 0.5746, 0.364], ["O", 0.9106, 0.4402, 0.2886], ["N", 0.7091, 0.8615, 0.3377], ["O", 0.2453, 0.3432, 0.7935], ["Hf", 0.825, 0.7949, 0.5973], ["Hf", 0.9413, 0.1124, 0.6501], ["N", 0.5537, 0.6614, 0.8598], ["O", 0.6021, 0.2015, 0.7901], ["O", 0.1955, 0.9393, 0.4674], ["Hf", 0.0588, 0.7681, 0.521], ["N", 0.1897, 0.8584, 0.6028], ["Hf", 0.1726, 0.0631, 0.5848], ["O", 0.2413, 0.5716, 0.7875], ["O", 0.2632, 0.5124, 0.5726], ["O", 0.5696, 0.9385, 0.4758], ["O", 0.7561, 0.6553, 0.7828], ["Al", 0.7857, 0.7664, 0.3768], ["O", 0.5091, 0.7364, 0.7576], ["O", 0.5044, 0.4087, 0.6508], ["Hf", 0.0774, 0.8622, 0.693], ["O", 0.7738, 0.4195, 0.7153], ["O", 0.4641, 0.1499, 0.4321], ["O", 0.9026, 0.6702, 0.6681], ["N", 0.4455, 0.3965, 0.4105], ["Hf", 0.4039, 0.9756, 0.4939], ["N", 0.1059, 0.5164, 0.3642], ["N", 0.7497, 0.9439, 0.6088], ["O", 0.6419, 0.3999, 0.4865], ["O", 0.3142, 0.1353, 0.7823], ["N", 0.3572, 0.8942, 0.3786], ["Hf", 0.6203, 0.8632, 0.6802], ["O", 0.6033, 0.6827, 0.5669], ["Hf", 0.2781, 0.7001, 0.3344], ["Hf", 0.7581, 0.0517, 0.3094], ["O", 0.9694, 0.877, 0.3928], ["Hf", 0.4395, 0.5466, 0.6176], ["O", 0.0299, 0.9341, 0.7644], ["Hf", 0.1817, 0.584, 0.4507], ["Hf", 0.8672, 0.2353, 0.4295], ["O", 0.9213, 0.3075, 0.6817], ["N", 0.9911, 0.9544, 0.6449], ["O", 0.7695, 0.5941, 0.3608], ["Hf", 0.6351, 0.5864, 0.5019], ["O", 0.244, 0.9425, 0.8531], ["Hf", 0.3102, 0.2657, 0.7184], ["Hf", 0.4074, 0.0015, 0.6461], ["Hf", 0.9387, 0.0802, 0.7939], ["O", 0.4499, 0.4174, 0.543], ["N", 0.6764, 0.7294, 0.4415], ["O", 0.7562, 0.9096, 0.8248], ["O", 0.5025, 0.4219, 0.7602], ["N", 0.3696, 0.6567, 0.4001], ["O", 0.8094, 0.386, 0.4098], ["Hf", 0.4128, 0.5298, 0.7927], ["N", 0.2565, 0.8655, 0.7292], ["N", 0.8289, 0.6408, 0.5373], ["O", 0.4715, 0.9046, 0.8385], ["O", 0.7484, 0.2272, 0.5018], ["Hf", 0.8525, 0.4544, 0.5062], ["Hf", 0.9223, 0.4889, 0.6508], ["O", 0.126, 0.5713, 0.6841], ["Hf", 0.184, 0.9273, 0.3767], ["Hf", 0.627, 0.4004, 0.394], ["O", 0.5376, 0.2881, 0.3251], ["O", 0.6558, 0.6914, 0.6713], ["O", 0.6805, 0.1003, 0.38], ["Hf", 0.7137, 0.046, 0.5402], ["O", 0.3002, 0.0695, 0.3166], ["O", 0.2257, 0.3322, 0.2988], ["O", 0.1049, 0.7516, 0.3265], ["Al", 0.1535, 0.0198, 0.8209], ["Hf", 0.7026, 0.194, 0.7156], ["O", 0.1972, 0.133, 0.4029], ["N", 0.4146, 0.7404, 0.6441], ["O", 0.7948, 0.0435, 0.7183], ["Hf", 0.3138, 0.7183, 0.7235], ["Hf", 0.1025, 0.3869, 0.7448], ["N", 0.0352, 0.3876, 0.4794], ["Hf", 0.5687, 0.8178, 0.4098], ["Hf", 0.4092, 0.0059, 0.788], ["Al", 0.7554, 0.7453, 0.8428], ["N", 0.0136, 0.6315, 0.4499], ["Hf", 0.3288, 0.2635, 0.343], ["Hf", 0.368, 0.2507, 0.4771], ["O", 0.5165, 0.994, 0.572], ["N", 0.388, 0.1368, 0.5502], ["O", 0.7705, 0.3934, 0.5895], ["Al", 0.5702, 0.8277, 0.8267], ["Hf", 0.1123, 0.3183, 0.5458], ["O", 0.9143, 0.1914, 0.25], ["O", 0.3215, 0.4676, 0.6974], ["N", 0.2364, 0.5799, 0.2554], ["O", 0.8981, 0.7782, 0.8837], ["H", 0.841, 0.4119, 0.2588], ["H", 0.9203, 0.1791, 0.209], ["H", 0.1982, 0.6195, 0.2253], ["H", 0.3102, 0.5666, 0.2344], ["H", 0.5974, 0.2859, 0.7963], ["H", 0.2103, 0.8638, 0.8787], ["H", 0.9356, 0.8593, 0.9081], ["H", 0.5291, 0.6401, 0.9021]]}, "structure_after_r2scan": {"lattice_angstrom": [[11.0, 0.0, 0.0], [-5.5, 9.526, 0.0], [0.0, 0.0, 23.324]], "sites_fractional": [["Mo", 0.073, 0.5314, 0.0596], ["S", 0.7398, 0.1979, 0.9934], ["S", 0.7402, 0.1981, 0.1273], ["Mo", 0.2407, 0.8661, 0.0603], ["S", 0.9059, 0.5317, 0.9931], ["S", 0.9074, 0.5314, 0.1273], ["Mo", 0.0734, 0.0311, 0.0604], ["S", 0.7381, 0.6953, 0.9946], ["S", 0.7405, 0.6981, 0.1282], ["Mo", 0.2396, 0.3638, 0.0605], ["S", 0.9063, 0.0304, 0.9933], ["S", 0.9063, 0.0304, 0.1272], ["Mo", 0.407, 0.6981, 0.0603], ["S", 0.0735, 0.3639, 0.9929], ["S", 0.0737, 0.3657, 0.1267], ["Mo", 0.4066, 0.1978, 0.061], ["S", 0.0738, 0.8646, 0.9938], ["S", 0.0738, 0.8651, 0.1277], ["Mo", 0.5731, 0.5305, 0.0616], ["S", 0.2404, 0.1975, 0.9935], ["S", 0.2394, 0.1973, 0.1277], ["Mo", 0.7399, 0.8638, 0.0605], ["S", 0.4069, 0.5302, 0.994], ["S", 0.4059, 0.5311, 0.1278], ["Mo", 0.5734, 0.0313, 0.0607], ["S", 0.2408, 0.6991, 0.9929], ["S", 0.2397, 0.6992, 0.1257], ["Mo", 0.7402, 0.3649, 0.0605], ["S", 0.4078, 0.0325, 0.9935], ["S", 0.4069, 0.0311, 0.1279], ["Mo", 0.9068, 0.6981, 0.0607], ["S", 0.5729, 0.3646, 0.994], ["S", 0.5737, 0.3638, 0.1281], ["Mo", 0.9067, 0.1976, 0.0601], ["S", 0.574, 0.8652, 0.9936], ["S", 0.5733, 0.8643, 0.1276], ["O", 0.9683, 0.2422, 0.3564], ["Hf", 0.5214, 0.1158, 0.3439], ["O", 0.1841, 0.2733, 0.6213], ["Hf", 0.0916, 0.4047, 0.3015], ["O", 0.1033, 0.2287, 0.7243], ["O", 0.9675, 0.3016, 0.7982], ["O", 0.9424, 0.2384, 0.5773], ["O", 0.6064, 0.0668, 0.279], ["O", 0.051, 0.6046, 0.5724], ["N", 0.5973, 0.2387, 0.6571], ["O", 0.3003, 0.1316, 0.6684], ["Hf", 0.5811, 0.3474, 0.5897], ["Hf", 0.7095, 0.5844, 0.7181], ["N", 0.0131, 0.9518, 0.5357], ["N", 0.1922, 0.226, 0.5097], ["O", 0.881, 0.0976, 0.4711], ["Hf", 0.2655, 0.7302, 0.5908], ["O", 0.0777, 0.1195, 0.8571], ["Hf", 0.039, 0.0561, 0.4623], ["N", 0.5539, 0.0213, 0.7186], ["N", 0.295, 0.7935, 0.5092], ["Hf", 0.9786, 0.6105, 0.3662], ["O", 0.9362, 0.475, 0.2897], ["N", 0.7378, 0.8974, 0.338], ["O", 0.2648, 0.3798, 0.7951], ["Hf", 0.8503, 0.8325, 0.5982], ["Hf", 0.9643, 0.1506, 0.651], ["N", 0.5695, 0.6996, 0.8614], ["O", 0.6264, 0.2413, 0.7922], ["O", 0.2213, 0.9781, 0.4686], ["Hf", 0.0825, 0.8051, 0.5217], ["N", 0.2108, 0.8951, 0.6045], ["Hf", 0.1975, 0.1024, 0.5853], ["O", 0.2605, 0.6081, 0.7888], ["O", 0.2888, 0.5523, 0.5725], ["O", 0.5929, 0.9715, 0.4781], ["O", 0.777, 0.6933, 0.7858], ["Al", 0.8103, 0.7999, 0.3778], ["O", 0.5287, 0.7729, 0.7587], ["O", 0.5254, 0.4453, 0.6517], ["Hf", 0.0997, 0.9007, 0.6937], ["O", 0.7979, 0.4599, 0.7171], ["O", 0.4937, 0.1891, 0.432], ["O", 0.9226, 0.7094, 0.6687], ["N", 0.4686, 0.4312, 0.4113], ["Hf", 0.4306, 0.0124, 0.4941], ["N", 0.1328, 0.5527, 0.3657], ["N", 0.7737, 0.9812, 0.6111], ["O", 0.6689, 0.4385, 0.4881], ["O", 0.3372, 0.1769, 0.7823], ["N", 0.3819, 0.9305, 0.3807], ["Hf", 0.6433, 0.9012, 0.682], ["O", 0.6275, 0.7204, 0.5678], ["Hf", 0.3043, 0.7357, 0.3352], ["Hf", 0.7833, 0.0854, 0.3105], ["O", 0.9937, 0.911, 0.3944], ["Hf", 0.4643, 0.5854, 0.6185], ["O", 0.0515, 0.9751, 0.7654], ["Hf", 0.2078, 0.6198, 0.4523], ["Hf", 0.8886, 0.2695, 0.4309], ["O", 0.9453, 0.3475, 0.6825], ["N", 0.0154, 0.9937, 0.6455], ["O", 0.7941, 0.6284, 0.3627], ["Hf", 0.6596, 0.6241, 0.5029], ["O", 0.2628, 0.9823, 0.8533], ["Hf", 0.3307, 0.3044, 0.7168], ["Hf", 0.4319, 0.0404, 0.6478], ["Hf", 0.9577, 0.1155, 0.794], ["O", 0.4731, 0.4544, 0.5436], ["N", 0.7012, 0.767, 0.4424], ["O", 0.772, 0.9473, 0.8247], ["O", 0.5237, 0.4609, 0.7608], ["N", 0.3984, 0.6954, 0.3997], ["O", 0.8333, 0.4187, 0.41], ["Hf", 0.431, 0.5646, 0.7935], ["N", 0.2819, 0.908, 0.7291], ["N", 0.8527, 0.6784, 0.539], ["O", 0.4825, 0.9366, 0.8392], ["O", 0.7702, 0.2619, 0.503], ["Hf", 0.8784, 0.4886, 0.5085], ["Hf", 0.9457, 0.5292, 0.6519], ["O", 0.1485, 0.6134, 0.6855], ["Hf", 0.2088, 0.9634, 0.3781], ["Hf", 0.6503, 0.4337, 0.396], ["O", 0.5633, 0.3239, 0.3261], ["O", 0.6726, 0.7257, 0.6734], ["O", 0.7011, 0.1239, 0.3822], ["Hf", 0.7365, 0.0813, 0.5419], ["O", 0.3252, 0.1042, 0.3176], ["O", 0.2485, 0.3653, 0.2999], ["O", 0.1306, 0.7864, 0.3286], ["Al", 0.1781, 0.0641, 0.8203], ["Hf", 0.7267, 0.2348, 0.717], ["O", 0.2229, 0.1691, 0.404], ["N", 0.4373, 0.7799, 0.646], ["O", 0.8197, 0.0813, 0.7195], ["Hf", 0.3346, 0.7565, 0.7255], ["Hf", 0.1224, 0.4244, 0.7462], ["N", 0.0568, 0.4231, 0.481], ["Hf", 0.5972, 0.8589, 0.4103], ["Hf", 0.4323, 0.0477, 0.7886], ["Al", 0.7696, 0.7835, 0.8448], ["N", 0.0384, 0.6656, 0.4515], ["Hf", 0.3535, 0.2978, 0.3437], ["Hf", 0.3893, 0.2852, 0.4778], ["O", 0.5394, 0.0302, 0.5734], ["N", 0.4133, 0.1746, 0.5508], ["O", 0.7956, 0.4299, 0.5911], ["Al", 0.5856, 0.8646, 0.827], ["Hf", 0.1366, 0.3561, 0.5471], ["O", 0.9388, 0.2256, 0.2497], ["O", 0.3423, 0.5051, 0.699], ["N", 0.2607, 0.6093, 0.2562], ["O", 0.9027, 0.8294, 0.8939], ["H", 0.8561, 0.4361, 0.2645], ["H", 0.9243, 0.2239, 0.209], ["H", 0.2229, 0.6445, 0.2243], ["H", 0.3315, 0.5877, 0.2376], ["H", 0.6234, 0.3259, 0.8005], ["H", 0.2243, 0.8964, 0.8747], ["H", 0.961, 0.9305, 0.8965], ["H", 0.5418, 0.6756, 0.9031]]}, "definitions": "The barrier for holes is the channel's valence edge less the insulator's, and that for electrons is the insulator's conduction edge less the channel's. By our own rule, the glass's valence edge passes over one filled level for every 20 anions, which in oxides usually puts it 0.2 to 0.7 eV under the highest, and with nitrogen can put it further. Its conduction edge passes over up to as many empty levels that are spread over fewer than ten atoms.", "run_times": ["r²SCAN and HSE06 on the channel in our DFT code, 2 runs (3 to 12 atoms): 8 to 30 s each on 16 vCPUs (AMD EPYC, Intel Xeon).", "melt, quench and vibrations of the glass with PET-MAD, 6 runs (105 atoms): 884 to 3,028 s each on 4 vCPUs (AMD EPYC, Intel Xeon).", "r²SCAN relaxation of the glass in our DFT code, 6 runs (105 atoms): 165 to 512 s each on 16 vCPUs (AMD EPYC, Intel Xeon).", "levels of the glass in our DFT code, once with HSE06 and twice with dielectric-dependent PBE0, 6 runs (105 atoms): 536 to 952 s each on 16 vCPUs (AMD EPYC, Intel Xeon).", "melt and quench of the film with PET-MAD, 16 runs (122 atoms): 1,009 to 1,799 s each on 4 vCPUs (AMD EPYC, Intel Xeon).", "relaxation of the sheet on the film with PET-MAD and D3, 16 runs (158 atoms): 444 to 797 s each on 4 vCPUs (AMD EPYC).", "r²SCAN+rVV10 relaxation of the stack in our DFT code, 16 runs (158 atoms): 113 to 190 s each on 16 vCPUs (AMD EPYC, Intel Xeon)."]}